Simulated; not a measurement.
{"formula": "Li3SbS3", "space_group": "Pna2_1", "property": "Mössbauer parameters", "of": {"nucleus": "121Sb"}, "method": {"name": "r²SCAN", "program": "dft", "known_error": "In our tests its isomer shifts missed 16 measured ones by 0.5 mm/s on average, and its quadrupole couplings missed 83 measured ones of various elements, three of them Sb's, by 10% in the median."}, "notes": ["The parameters are for atoms at rest. Velocities are for the γ ray of 37.13 keV. The coupling is eQVzz, for the ground level's tabulated quadrupole moment Q of −543 mb (Stone, IAEA, INDC(NDS)-0833, 2021).", "The isomer shift is against InSb, from the density at the nucleus by a straight line that is fitted to the measured shifts of 16 sites. In our tests that line put InSb itself at +0.47 mm/s, and not at zero. How well it ranks similar crystals hasn't been tested.", "Spin–orbit coupling is left out, which can move the gradients at and beside Sb. In our tests it moved some heavy elements' by next to nothing, and Bi's in Bi₂Se₃ by over half.", "The remaining notes are on the crystal's structure and ground state.", "The gap in r²SCAN is typically 20 to 30% too narrow, by our tests."], "caution": "The crystal's structure or ground state is in some doubt; see the notes after the results.", "values": {"sites": {"Sb": {"isomer_shift_mm_per_s": -3.7, "quadrupole_coupling_mm_per_s": 11.23, "Vzz_1e21_V_per_m2": -25.6, "asymmetry": 0.11, "Vzz_axis": "at 60° to its shortest bond (to S)"}}}, "structure": {"cell": {"a": 8.005, "b": 6.796, "c": 10.128}, "sites": [["Li", "4a", 0.06, 0.0436, 0], ["Li", "4a", 0.0888, 0.3458, 0.4585], ["Li", "4a", 0.2431, 0.3747, 0.1588], ["Sb", "4a", 0.2368, 0.3948, 0.7751], ["S", "4a", 0.0368, 0.1384, 0.2663], ["S", "4a", 0.1607, 0.696, 0.4583], ["S", "4a", 0.178, 0.7041, 0.0818]], "relaxed_in": "r²SCAN", "starting_structure": "a calculated one from the Materials Project"}, "ground_state": {"method": "r²SCAN", "program": "dft", "energy_above_hull_meV_per_atom": 0, "magnetic_order": "none"}, "notes_on_the_results": {"notes": ["By Löwdin's projections, Sb's valence shell holds 1.75 s and 2.51 p electrons, of which the p orbital along the axis of Vzz holds 1.04 electrons, and the two across it 0.73 each on average. These counts move charge from anions to cations, so they compare only between sites with like neighbours, and to about 0.03 electron. In our tests such counts followed large changes of a gradient, but not always those of about 10%. In a few test crystals an s electron was worth about −19 mm/s of shift, and a p electron +1.", "The remaining notes are on the crystal's structure and ground state.", "Learned potentials relaxed some other structures of this formula and put them higher, and DFT didn't calculate them, so one may still be lower."]}, "run_times": {"this_property": ["r²SCAN single point with electric field gradients (28 atoms, 72 k-points): 11 s on 16 vCPUs (AMD EPYC).", "r²SCAN single point (28 atoms, 72 k-points): 16 s on 16 vCPUs (AMD EPYC).", "Together these used 7.2 vCPU-minutes."]}}